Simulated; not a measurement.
{"formula": "HfGeO4", "space_group": "I4_1/a", "property": "point defect", "of": {"defect": "Al on Hf's site"}, "method": {"name": "r²SCAN supercell at one k-point, searched from several starting structures in PBEsol, corrected for its size, and set against HSE06's band edges, with the energies of the states that are stable or nearly so from a larger supercell of 192 atoms", "program": "VASP 6.6.1, with our DFT code for the band edges and the permittivity, and pydefect 0.10.1 for the correction", "known_error": "Twenty-four acceptors' levels were 0.26 eV from measured ones on average, and mostly too deep, and localised holes were up to 0.8 eV too deep; formation energies were 0.5 eV off for Schottky and Frenkel pairs, nearly all in halides, and a like calculation of neutral oxygen vacancies was 0.8 eV off; those tests had no larger supercell, with which 21 acceptors' error fell from 0.22 to 0.16 eV."}, "notes": ["Charges from +3 to −1 were calculated, in a supercell of 96 atoms whose images lie 9.7 Å apart. There, at one mean-value k-point, away from Γ, VASP relaxed 31 defect structures with PBEsol, and then, with r²SCAN, the best at each charge that the defect held. A relaxation stops, often at its first step in the second functional, once it is predicted to gain under 4 meV more in the first or 8 meV in the second, and that gain is counted. One that runs out of steps may have up to 50 meV left. The size correction (after Kumagai and Oba) uses a static permittivity of 13.9 to 17.3 by axis.", "The remaining notes are on the crystal's structure and ground state.", "The gap in r²SCAN is typically 20 to 30% too narrow, by our tests."], "caution": "Some of these results are doubtful; see the notes after them.", "values": {"host_band_gap_eV": 6.21, "stable_charges": null, "transition_levels": [{"charges": "+3/+2", "above_valence_band_eV": 0.99, "below_conduction_band_eV": 5.23}, {"charges": "+2/+1", "above_valence_band_eV": null, "below_conduction_band_eV": null}, {"charges": "+1/0", "above_valence_band_eV": null, "below_conduction_band_eV": null}, {"charges": "0/-1", "above_valence_band_eV": 1.23, "below_conduction_band_eV": 4.98, "kind": "hole localised at the defect"}], "growth_for_these_energies": {"favours_the_defect": "most", "chemical_potentials_from_elements_at_0_K_eV": {"Al": -6.67, "Hf": -9.31}, "in_equilibrium_with": ["O₂ gas at 1000 K and 1 bar", "solid GeO₂ from the Materials Project", "solid Al₂GeO₅ (structure by analogy)"]}, "unpaired_electrons": {"+3": 0, "+2": 1, "+1": 0, "0": 1, "-1": 0}, "capture_of_a_carrier": {"charge_before": 0, "captures": "electron", "zero_phonon_line_eV": 4.98, "relaxation_energy_eV": 1.13, "mean_phonon_energy_meV": 62, "huang_rhys_factor": null, "classical_barrier_to_nonradiative_capture_eV": 3.26, "emission_peak_if_radiative_eV": 3.85, "emission_width_at_300_K_eV": 0.68}}, "structure": {"origin_choice": 2, "cell": {"a": 4.854, "c": 10.52}, "sites": [["Hf", "4a", 0, 0.25, 0.125], ["Ge", "4b", 0, 0.25, 0.625], ["O", "16f", 0.1725, 0.0183, 0.2933]], "relaxed_in": "r²SCAN", "starting_structure": "a measured one from the Crystallography Open Database"}, "ground_state": {"method": "r²SCAN", "program": "our DFT code", "energy_above_hull_meV_per_atom": 0, "magnetic_order": "none"}, "notes_on_the_results": {"notes": ["Aligned by the mean electrostatic potential, HSE06's valence-band top lies 0.79 eV below r²SCAN's, and its conduction-band bottom 0.44 eV above r²SCAN's, whose gap is 4.99 eV with the supercell's settings. These values leave out spin–orbit coupling, which hardly changes the ground state's gap. Unless it is said below, a deep level stays put while those edges move, so its depth changes by that edge's shift.", "With r²SCAN, VASP also relaxed the states that are stable or nearly so in a larger supercell, of 192 atoms whose images lie 13.7 Å apart, and corrected them likewise. That changed their energies by +0.21 eV at +3, +0.11 eV at +2, +0.04 eV at +1, −0.01 eV at 0, −0.02 eV at 0 with the hole trapped and +0.04 eV at −1. The results include those changes, while the structures, the relaxation that follows a capture and any other state's energy are the first cell's. Counting from the valence-band top, the first cell alone gave (+3/0) at 1.06 eV; (0/−1) at 1.18 eV. Not all of that is settled.", "At the level (0/−1) the hole is localised on a single O (one with 1 Al, 1 Ge and 1 Hf neighbours). Its energy is taken from the orbital that it empties, in the distorted cell with that orbital filled, since r²SCAN would spread it out, and moves with the valence-band top from r²SCAN to HSE06.", "At a charge of −1, it has 6 O at 1.94 to 2.07 Å, where Hf had 8 O at 2.13 to 2.26 Å (of which 2 O are now 2.62 Å away), and lies 0.3 Å off the site. At a charge of +2, with one unpaired electron and 73% of the atoms' spin on two O, it has 6 O at 1.85 to 2.00 Å, where Hf had 8 O at 2.13 to 2.26 Å (of which 2 O are now 2.79 to 2.85 Å away), and lies 0.5 Å off the site, and one O atom has moved 1.4 Å off its site, and two O have formed a bond of 1.45 Å. At a charge of +3, it has 6 O at 1.82 to 2.00 Å, where Hf had 8 O at 2.13 to 2.26 Å (of which 2 O are now 2.77 to 2.80 Å away), and lies 0.6 Å off the site, and one O atom has moved 1.3 Å off its site, and two O have formed a bond of 1.45 Å. At a charge of 0 the defect has the localised hole. 65% of its orbital is on one O, with 16% on another O nearby. The first O's bond to Ge, of 1.79 Å, lengthens by 0.09 Å, its bond to Al, of 1.94 Å, lengthens by 0.25 Å, and its bond to Hf, of 2.25 Å, lengthens by 0.16 Å.", "At a charge of 0 the defect can capture an electron from the conduction-band bottom, which frees 4.98 eV. The atoms then move, by 5.4 amu^½ Å in mass-weighted distance, and give 1.13 eV to phonons, so the emission peaks at 3.85 eV. Of that relaxation, 0.34 eV is the correction for the cell's size, mostly for the ions' polarisation beyond it. The motion and its forces are only those within the cell. By the forces that set off that motion, the phonons' mean energy is 62 meV, and so the Huang–Rhys factor is 18. That makes the band 0.62 eV wide at half its height in the cold, and 0.68 eV at 300 K. The two states' parabolas cross 3.3 eV up, which is the classical barrier to capture without light. Any error in HSE06's gap passes into these energies. Stiff modes rule the phonons' mean energy, and far softer ones the atoms' motion, so that Huang–Rhys factor can't be trusted. The electron is taken from its band's edge, though by this method it first traps itself in this crystal, by 0.56 eV, which would lower the zero-phonon line by as much. In our tests in GaN, this method's emission peaks were 0.15 to 0.9 eV too low.", "The closed shell at a charge of +1 came out unstable beside a stable open one, from whose structure it wasn't started. So a lower form or spin of it may have been missed, and its energy and levels aren't settled. By this method a hole also traps itself in the perfect crystal, by 0.50 eV, so no more than the rest of its depth binds it to the defect.", "These numbers aren't settled, and are only for information. The charges that came out stable are +3, +2, 0 and −1. With the Fermi level at the valence-band top, the formation energy came out at 2.82 eV at a charge of +1. Counted from the valence-band top, the runs put the level (+2/0) at 0.99 eV.", "O₂ is taken as no richer than at 1000 K and 1 bar, and all else is at 0 K. With the Fermi level less than 1.34 eV below the conduction-band bottom its energy is below zero, so it would form until it had pushed the Fermi level back.", "Its structure at a charge of +1 isn't described here, and may differ by bonds that are broken or made. This Al has no valence electron left to give once the defect's charge is −1, so at +3 the further holes are on the host's atoms. Only the nearest neighbours are listed, so longer bonds may be left out. HSE06 often makes so wide a gap too narrow, by a few tenths of an eV or, in the widest, by over 2 eV, so levels may lie further from one edge or both than is given, and one just inside the true gap may be missed. The edges' error also passes into the formation energies of charged states, and of those with a shallow or localised carrier."]}, "run_times": {"this_property": ["Our DFT code, r²SCAN single point (12 atoms, 75 k-points): 5 s on 4 vCPUs (Intel Xeon 6975P-C).", "Our DFT code, HSE06 single point with band energies (12 atoms, 4×4×4 k-mesh, bands at 2 k-points): 31 s on 16 vCPUs (AMD EPYC).", "Our DFT code, r²SCAN single point with band energies (12 atoms, 147 k-points, bands at 4 k-points): 5 s on 4 vCPUs (Intel Xeon 6975P-C).", "Our DFT code, r²SCAN DFPT Γ-point phonons, permittivity and Born charges with their ground state (12 atoms, 75 k-points, further k-points of its own for the field's response): 48 s on 4 vCPUs (Intel Xeon 6975P-C).", "pydefect, finite-size charge corrections, 48 runs: 2 to 5 s each on 4 vCPUs, summing to 2.3 min.", "Its runs, timed or not, include those on the perfect crystal, and any on an element, but not those behind its hull of competing phases."]}}